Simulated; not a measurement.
{"formula": "CdTe", "space_group": "F-43m", "property": "relaxed structure and ground state", "method": {"name": "optB86b-vdW", "program": "VASP 6.6.1", "in_general": "The crystal is relaxed with density functional theory in VASP, a plane-wave PAW code, using optB86b-vdW, a nonlocal van der Waals functional, with spin. DFT starts from a learned potential's guess (PET-MAD or PET-OMat) where that lies near the starting structure, and from the starting structure too where the guess goes far. A few collinear magnetic orders are tried wherever a moment survives, and the relaxation keeps the starting symmetry unless such an order lowers it. All this is at 0 K, for perfectly ordered crystals, without zero-point energy, spin–orbit coupling or a Hubbard U. VASP gives the energies, forces and stresses, and our own optimiser moves the atoms and the cell, with the stress corrected for the finite cutoff.", "caveats": ["Spin–orbit coupling, which is left out, may narrow or close this gap. In our tests on 257 tellurides, pooled over methods from PBE and r²SCAN to hybrids and G₀W₀, it took 0.2 eV off the gap in the median, and up to 0.6."]}, "structure": {"cell": {"a": 6.546}, "sites": [["Cd", "4a", 0, 0, 0], ["Te", "4c", 0.25, 0.25, 0.25]], "relaxed_in": "optB86b-vdW", "starting_structure": "a measured one from the Crystallography Open Database", "before_relaxation": {"space_group": "F-43m", "cell": {"a": 6.48}, "sites": [["Cd", "4a", 0, 0, 0], ["Te", "4c", 0.25, 0.25, 0.25]]}}, "values": {"volume_Å3_per_atom": 35.06, "density_g_per_cm3": 5.68, "formation_energy_eV_per_atom": -0.373, "band_gap_eV": 0.57, "least_direct_gap_eV": 0.57, "magnetic_order": "none"}, "measured": ["Measured at an unlisted temperature: a = 6.480 Å (Wyckoff, Crystal Structures, volume 1, 1963; COD 9008840). The relaxed volume is 3.1% larger."], "notes_on_the_results": {"notes": ["Relaxed CdTe: space group F-43m, 2 atoms in the primitive cell, 35.06 Å³ per atom, 5.68 g/cm³", "Neighbours: Cd has 4 Te at 2.83 Å [CdTe₄ tetrahedron]. Te has 4 Cd at 2.83 Å.", "Formation energy: −0.373 eV per atom, from hcp Cd (space group P6_3/mmc) and trigonal Te (space group P3_121).", "Magnetism: no moments survive from a start with parallel spins.", "Band gap (optB86b-vdW): 0.57 eV, direct, at Γ. Spin–orbit coupling, which is left out, may narrow or close this gap. In our tests on 257 tellurides, pooled over methods from PBE and r²SCAN to hybrids and G₀W₀, it took 0.2 eV off the gap in the median, and up to 0.6."]}, "run_times": {"this_calculation": ["VASP, optB86b-vdW single point, 2 runs (2 atoms): 16 s (864 k-points) and 19 s (4×4×4 k-mesh, spin-polarised, light settings) on 16 vCPUs (AMD EPYC).", "The learned potential PET-OMat, finite-difference Hessian to precondition DFT's relaxation, 2 runs (2 atoms): 6 to 8 s each on 4 vCPUs (AMD EPYC).", "VASP, optB86b-vdW relaxation, 2 runs (2 atoms, 3 steps): 47 s (5×5×5 k-mesh) and 59 s (7×7×7 k-mesh) on 16 vCPUs.", "VASP, optB86b-vdW single point with band energies (2 atoms, 7×7×7 k-mesh, bands at 74 k-points): 24 s on 16 vCPUs (AMD EPYC).", "Together these used 45 vCPU-minutes."]}}